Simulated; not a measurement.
{"material": "amorphous SiO₂/largely crystalline HfO₂ with an oxide layer of 50% Al and 50% Ca", "family": "dipole layers between amorphous silica and largely crystalline hafnia", "design": {"dopant": "Ca", "codopant": "Al", "share": 50}, "added_cations_1e14_per_cm2": {"Al": 3.63, "Ca": 3.63}, "method": "Learned potentials made this structure. NEP89 quenched the two films, and PET-MAD relaxed them, and then, with every mass set to 25 u, melted the middle of the stack at 5000 K, held it at 3200 K for 4.5 ps, cooled it to 1400 K in 9 ps and then to 100 K, and relaxed it. r²SCAN at 500 eV (PAW, Γ point, dipole correction) then relaxed it for up to 12 steps, towards 0.12 eV/Å. Atoms tagged 0 stayed where the potentials put them, and those tagged 2 moved as one body. The undoped stacks' and crystalline oxides' values were calculated beforehand in the DFT code, with the same PAW files. A threshold shift is the vacuum step of a blank, which is the same stack with a layer of HfO₂, less this stack's.", "check_against_measurements": "This method missed its check: for six elements, differences between mean shifts were 0.32 V off, where 0.25 was allowed and predicting no change gives 0.44. That supports a large change's direction, and not its size. The other quantities are unchecked. Measured with Al alone, in other stacks: +40 mV for each 10¹⁴/cm² (Suarez-Segovia et al., IEEE Electron Device Letters), and +0.12 V for 0.56 nm of its oxide (Zheng et al., IEEE Transactions on Electron Devices, 2022). No measured shift was compared for Ca.", "limits": "There is no silicon channel, gate metal or fixed charge, and the layer was put at the interface by hand. The potentials have no explicit long-range electrostatics. PET-MAD's energies favour large dipoles more than r²SCAN's do, so it probably exaggerates differences between layers. The slab's free faces can set its gap. The melt's height is fixed by an assumed volume for each oxide, which the added thickness mostly repeats.", "note": "This is one small glass. Its step scatters from glass to glass by 0.6 to 1.2 V, depending on the layer, so only the mean of many is a prediction. A state's shares are as the DFT code divides it among the atoms, and another division would give other shares.", "zero_of_the_shifts": "The blank only adds HfO₂ to HfO₂, which should shift nothing, yet its vacuum step lies 0.26 ± 0.05 V from that of the stack with no layer, for an unknown cause. So the zero of these shifts is unsure by about that much, and those from the blank were mostly more negative than the measured ones.", "threshold_shift_of_all_cells_V": {"mean": -0.407, "standard_error": 0.08, "cells": 128, "mean_from_the_stack_with_no_layer": -0.143}, "r2SCAN": {"vacuum_step_hafnia_less_silica_eV": -0.11, "slab_gap_eV": 3.753, "highest_filled_state_shares": {"Si": 0.0, "O": 0.95, "Hf": 0.04, "Ca": 0.0, "Al": 0.01}, "lowest_empty_state_shares": {"Si": 0.12, "O": 0.63, "Hf": 0.08, "Ca": 0.16, "Al": 0.01}, "threshold_shift_V": -1.911, "largest_force_left_eV_per_angstrom": 0.197, "dopants": {"Al": {"effective_coordination_number": 4.5, "oxygen_bond_angstrom": 1.822, "share_of_its_oxygens_on_Si": 0.47, "share_of_its_oxygens_on_Hf": 0.47}, "Ca": {"effective_coordination_number": 4.39, "oxygen_bond_angstrom": 2.339, "share_of_its_oxygens_on_Si": 0.62, "share_of_its_oxygens_on_Hf": 0.5}}, "Si_O_Si_bridges": 42, "oxygens_on_one_Si": 12, "O_O_bonds": 0}, "structure_from_the_learned_potentials": {"cell_angstrom": [10.5, 10.5, 28.0], "elements": "Si O O Si O O Si O O O O O O O O O O O Si Si O Si O O O O Si Si O O Si O O Si Si O Si O Si Si O O O O Si Si O O O O O O O Si Si O O O Si Si Si O O Si O O O Si O O O Si O Hf Hf O Hf O O O Hf O O Hf O O O O O O Hf Hf Hf O O O O Hf O Hf Hf O O Hf Hf O O Hf O Hf Hf O Hf O Hf O Hf O O O O O Hf O O Hf O O O Hf O O O O O O O O O O O Hf O Hf O Ca O Al Al O Ca Al O Ca O O O O Al O O Ca", "tags": "110110010111001001101111011001000100010100000111100100100011011010001010111222122112212221121211222211121221122221121111221122121121211221221112111111111111111111", "positions_angstrom": [[5.596, 9.968, 10.86], [2.995, 6.593, 9.826], [6.627, 9.704, 5.374], [9.387, 2.361, 11.864], [8.4, 6.279, 12.249], [6.718, 4.893, 7.568], [4.509, 2.993, 8.281], [5.88, 2.928, 9.136], [7.6, 8.615, 7.666], [10.029, 0.966, 12.23], [5.77, 6.257, 11.597], [6.837, 9.816, 9.868], [5.556, 5.339, 5.23], [1.045, 4.351, 5.891], [4.236, 9.927, 9.919], [8.348, 3.036, 8.231], [1.243, 9.675, 5.505], [7.459, 4.746, 10.163], [2.137, 7.471, 10.93], [0.204, 8.68, 6.281], [2.5, 3.086, 18.5], [6.631, 1.463, 12.857], [9.886, 2.212, 14.676], [1.49, 8.895, 10.366], [4.457, 6.346, 7.35], [7.778, 2.45, 12.255], [4.916, 7.392, 12.448], [7.862, 9.688, 6.451], [9.864, 2.401, 6.194], [0.848, 6.711, 11.614], [4.021, 10.445, 8.39], [7.293, 3.114, 5.783], [2.915, 6.08, 5.257], [0.652, 2.251, 9.621], [3.371, 5.82, 8.413], [4.822, 3.277, 6.701], [7.117, 3.914, 8.811], [9.314, 9.165, 9.83], [1.555, 5.878, 6.147], [7.322, 6.126, 11.028], [3.652, 4.265, 8.83], [3.831, 10.454, 5.27], [1.917, 5.953, 7.728], [3.85, 1.557, 8.48], [6.113, 4.17, 6.229], [0.318, 3.355, 14.128], [7.526, 7.278, 9.913], [9.689, 10.147, 15.08], [5.746, 0.875, 11.618], [1.891, 1.73, 6.123], [5.171, 9.845, 7.409], [1.812, 2.491, 10.714], [8.015, 0.734, 6.939], [0.844, 2.901, 6.627], [8.595, 9.642, 13.924], [9.223, 9.119, 5.773], [2.683, 10.059, 7.555], [0.941, 3.118, 8.241], [0.306, 9.543, 9.36], [7.852, 8.71, 9.283], [2.395, 0.167, 6.068], [3.303, 7.574, 12.075], [7.905, 8.57, 14.985], [8.362, 2.306, 6.76], [0.605, 0.627, 9.346], [4.749, 7.971, 5.351], [0.517, 7.113, 5.89], [4.431, 6.442, 5.736], [7.398, 0.269, 13.713], [0.293, 8.938, 7.888], [9.732, 2.709, 10.291], [5.069, 9.499, 5.81], [4.014, 0.771, 16.269], [7.636, 2.184, 18.644], [9.331, 5.655, 18.265], [3.894, 9.052, 20.95], [5.012, 7.303, 21.239], [6.377, 0.3, 22.711], [2.445, 7.584, 18.853], [3.893, 5.557, 20.951], [5.01, 0.302, 21.236], [3.842, 8.512, 16.394], [0.165, 0.28, 19.201], [7.675, 9.046, 22.34], [3.894, 2.054, 20.949], [9.23, 9.083, 17.604], [9.145, 5.549, 20.951], [6.421, 2.046, 20.753], [8.82, 0.296, 22.762], [9.301, 6.562, 16.449], [2.34, 9.978, 16.013], [2.427, 9.05, 22.344], [2.252, 5.601, 18.746], [3.57, 3.804, 22.763], [2.392, 6.217, 15.117], [5.216, 3.738, 19.065], [8.819, 3.795, 22.76], [5.009, 3.805, 21.236], [8.824, 7.298, 22.768], [7.672, 2.046, 22.337], [3.639, 2.105, 14.734], [5.489, 2.012, 13.88], [10.215, 3.629, 12.586], [2.424, 2.053, 22.339], [4.179, 8.997, 18.483], [1.128, 3.803, 22.713], [9.146, 9.046, 20.95], [0.754, 8.916, 18.55], [6.308, 1.831, 17.299], [10.264, 7.298, 21.242], [10.26, 3.798, 21.237], [1.175, 9.041, 20.759], [7.675, 5.547, 22.34], [9.306, 1.922, 17.452], [7.622, 8.958, 18.833], [3.576, 7.305, 22.77], [4.317, 2.258, 17.935], [7.765, 4.312, 18.324], [7.868, 0.352, 19.273], [4.648, 0.404, 19.118], [6.423, 9.044, 20.755], [6.382, 7.298, 22.713], [4.13, 6.595, 15.834], [1.94, 3.033, 13.777], [6.378, 3.801, 22.711], [2.424, 5.553, 22.343], [0.896, 5.583, 17.373], [1.171, 2.046, 20.755], [10.326, 3.834, 19.129], [0.75, 2.104, 18.541], [6.422, 5.548, 20.754], [2.604, 0.317, 14.17], [1.172, 5.547, 20.757], [0.9, 8.546, 16.453], [0.095, 4.678, 14.921], [3.57, 0.304, 22.761], [9.144, 2.045, 20.947], [6.105, 9.178, 17.638], [1.133, 7.297, 22.718], [1.129, 0.302, 22.712], [7.716, 6.861, 18.707], [6.044, 5.589, 18.398], [5.131, 7.315, 19.207], [10.26, 0.297, 21.237], [3.997, 3.292, 16.181], [1.737, 4.398, 11.811], [9.187, 8.91, 12.635], [9.592, 8.353, 15.976], [9.984, 1.165, 16.006], [6.071, 5.938, 16.403], [6.163, 10.492, 15.908], [9.882, 7.279, 12.667], [10.313, 7.207, 19.21], [1.612, 0.596, 12.159], [5.13, 7.039, 13.996], [3.892, 5.662, 17.663], [2.438, 10.011, 18.075], [1.142, 1.146, 16.598], [0.667, 6.163, 15.603], [5.541, 8.831, 12.001], [10.315, 7.294, 14.367], [7.573, 6.348, 14.828]]}, "structure_after_r2SCAN": {"cell_angstrom": [10.5, 10.5, 28.0], "elements": "Si O O Si O O Si O O O O O O O O O O O Si Si O Si O O O O Si Si O O Si O O Si Si O Si O Si Si O O O O Si Si O O O O O O O Si Si O O O Si Si Si O O Si O O O Si O O O Si O Hf Hf O Hf O O O Hf O O Hf O O O O O O Hf Hf Hf O O O O Hf O Hf Hf O O Hf Hf O O Hf O Hf Hf O Hf O Hf O Hf O O O O O Hf O O Hf O O O Hf O O O O O O O O O O O Hf O Hf O Ca O Al Al O Ca Al O Ca O O O O Al O O Ca", "tags": "110110010111001001101111011001000100010100000111100100100011011010001010111222122112212221121211222211121221122221121111221122121121211221221112111111111111111111", "positions_angstrom": [[5.518, 9.868, 10.866], [3.075, 6.694, 9.74], [6.627, 9.704, 5.374], [9.392, 2.175, 11.768], [8.458, 6.165, 12.22], [6.718, 4.893, 7.568], [4.509, 2.993, 8.281], [5.881, 2.929, 9.126], [7.6, 8.615, 7.666], [10.019, 0.811, 12.274], [5.907, 6.51, 11.291], [6.725, 9.412, 9.95], [5.556, 5.339, 5.23], [1.045, 4.351, 5.891], [4.18, 9.891, 9.905], [8.348, 3.036, 8.231], [1.243, 9.675, 5.505], [7.48, 4.715, 10.155], [2.158, 7.426, 10.878], [0.204, 8.68, 6.281], [2.693, 2.823, 18.256], [6.669, 1.35, 12.698], [9.807, 2.318, 14.78], [1.46, 8.839, 10.353], [4.457, 6.346, 7.35], [7.798, 2.357, 12.132], [4.951, 7.34, 12.353], [7.862, 9.688, 6.451], [9.864, 2.401, 6.194], [0.872, 6.617, 11.485], [4.021, 10.445, 8.39], [7.293, 3.114, 5.783], [2.915, 6.08, 5.257], [0.74, 2.273, 9.636], [3.371, 5.82, 8.413], [4.822, 3.277, 6.701], [7.117, 3.914, 8.811], [9.287, 9.489, 9.71], [1.555, 5.878, 6.147], [7.475, 6.144, 10.923], [3.652, 4.265, 8.83], [3.831, 10.454, 5.27], [1.917, 5.953, 7.728], [3.85, 1.557, 8.48], [6.113, 4.17, 6.229], [0.332, 3.194, 13.975], [8.066, 7.172, 9.814], [9.81, 10.065, 14.838], [5.811, 0.84, 11.411], [1.891, 1.73, 6.123], [5.171, 9.845, 7.409], [1.818, 2.668, 10.749], [8.015, 0.734, 6.939], [0.844, 2.901, 6.627], [8.718, 9.565, 13.681], [9.223, 9.119, 5.773], [2.683, 10.059, 7.555], [0.941, 3.118, 8.241], [0.355, 9.602, 9.347], [7.957, 8.674, 9.263], [2.395, 0.167, 6.068], [3.316, 7.382, 12.042], [8.062, 8.445, 14.74], [8.362, 2.306, 6.76], [0.884, 0.628, 9.4], [4.749, 7.971, 5.351], [0.517, 7.113, 5.89], [4.431, 6.442, 5.736], [7.448, 0.127, 13.496], [0.293, 8.938, 7.888], [9.721, 2.438, 10.194], [5.069, 9.499, 5.81], [4.142, 0.528, 16.049], [7.74, 1.927, 18.439], [9.512, 5.394, 17.945], [4.108, 8.775, 20.688], [5.225, 7.027, 20.976], [6.59, 0.024, 22.449], [2.63, 7.313, 18.573], [4.106, 5.28, 20.688], [5.223, 0.026, 20.974], [4.005, 8.257, 16.149], [0.36, 0.0, 18.949], [7.889, 8.769, 22.077], [4.108, 1.778, 20.686], [9.41, 8.815, 17.355], [9.358, 5.273, 20.688], [6.634, 1.77, 20.49], [9.033, 0.02, 22.499], [9.453, 6.326, 16.127], [2.492, 9.7, 15.76], [2.64, 8.774, 22.081], [2.336, 5.325, 18.473], [3.784, 3.528, 22.5], [2.623, 6.038, 14.755], [5.471, 3.425, 18.802], [9.033, 3.518, 22.498], [5.222, 3.528, 20.974], [9.038, 7.022, 22.505], [7.885, 1.769, 22.075], [3.702, 1.87, 14.582], [5.529, 1.888, 13.705], [10.208, 3.423, 12.453], [2.637, 1.776, 22.076], [4.345, 8.724, 18.238], [1.341, 3.526, 22.45], [9.359, 8.769, 20.688], [0.935, 8.643, 18.308], [6.482, 1.554, 17.03], [10.477, 7.021, 20.98], [10.473, 3.521, 20.975], [1.388, 8.764, 20.497], [7.888, 5.27, 22.077], [9.494, 1.677, 17.351], [7.777, 8.697, 18.571], [3.789, 7.028, 22.507], [4.495, 1.982, 17.707], [7.975, 4.046, 18.051], [8.028, 0.082, 19.019], [4.819, 0.133, 18.859], [6.636, 8.768, 20.493], [6.596, 7.022, 22.45], [4.297, 6.33, 15.66], [1.902, 2.651, 13.682], [6.591, 3.524, 22.448], [2.637, 5.276, 22.08], [1.085, 5.332, 16.989], [1.384, 1.77, 20.492], [10.609, 3.645, 18.858], [0.941, 1.839, 18.32], [6.635, 5.271, 20.492], [2.767, 0.03, 13.932], [1.386, 5.27, 20.494], [1.072, 8.248, 16.196], [0.456, 4.726, 14.312], [3.783, 0.027, 22.499], [9.357, 1.769, 20.684], [6.27, 8.915, 17.371], [1.346, 7.021, 22.455], [1.342, 0.026, 22.45], [7.926, 6.591, 18.438], [6.244, 5.317, 18.168], [5.339, 7.053, 18.939], [10.473, 0.02, 20.975], [4.139, 3.064, 15.982], [1.781, 4.525, 12.149], [9.232, 8.785, 12.381], [9.734, 8.155, 15.701], [10.105, 1.006, 15.845], [6.232, 5.694, 16.186], [6.287, 10.229, 15.65], [9.944, 7.188, 12.516], [10.558, 6.876, 18.929], [1.682, 0.658, 12.081], [5.298, 6.769, 13.805], [4.032, 5.378, 17.452], [2.598, 9.747, 17.808], [1.3, 0.918, 16.329], [0.902, 6.097, 15.313], [5.325, 8.914, 12.148], [10.517, 7.291, 14.151], [7.661, 6.178, 14.606]]}, "run_times": ["melt and quench of 2 cells with the learned potential PET-MAD, 64 runs (162 atoms): 1,917 to 4,628 s each on 4 vCPUs (AMD EPYC, Intel Xeon).", "r²SCAN relaxation, 128 runs (162 atoms): 103 to 1,247 s each on 16 vCPUs (AMD EPYC, Intel Xeon).", "HSE06 single point, 4 runs (162 atoms): 404 to 486 s each on 16 vCPUs (AMD EPYC)."]}